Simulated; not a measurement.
{"material": "amorphous Ge₂₄As₂₀Te₅₆", "family": "selector and phase-change alloys", "design": {"base": "Te", "second": "Ge", "second_percent": 24, "third": "As", "third_percent": 20, "fourth": null, "fourth_percent": 0}, "nominal_atomic_percent": {"As": 20.0, "Ge": 24.0, "Te": 56.0}, "method": "A learned potential (a NEP) cooled 6 melts of about 100 atoms (starting temperature 1200 K) at 0.7 K/ps, under 0.3 GPa, and another, PET-MAD, annealed them. r²SCAN+rVV10 then relaxed each glass's atoms and volume at 0 K. The melts were cooled under a load, which was chosen to bring six trial glasses near their measured densities. So fast a quench leaves more disorder than a real glass has, and the composition may really crystallise or unmix. VASP then calculated the cells in r²SCAN+rVV10 at one k-point, without spin. A learned potential proposes how the ions follow a strain or a field, and directions in which it slides are pinned. That can leave one cell's modulus a fifth too high. The moduli are Voigt's averages, an upper bound. Neighbours are counted within 0.4 Å of the sum of their covalent radii but not across four-membered rings, and their means are over the atoms. The mean bond length averages each kind of bond's median. The formation energy is from the elements' crystals and molecules, with no correction. The electrons' responses are plain r²SCAN's. The spectrum is of independent electrons on a finer mesh, with the empty bands raised by HSE06's shift. Tauc's line is fitted where α is 100,000 to 400,000 per cm. The index is at 1550 nm, from that spectrum alone. The index leaves out the defects' absorption, below the Tauc gap or under 0.25 eV in r²SCAN. A nearly gapless cell's index can be a fifth from the others'.", "check_against_measurements": {"summary": "Against measurements on chalcogenide films and glasses, this method's mean error, and its root-mean-square error in a change, were: density 3% low and 4% (32 cases, and 1 with no value); Young's modulus 14% low and 20% (32 cases); index 7% high and 11% (18 cases); dielectric constant κ 4% high and 24% (8 cases, and 2 with no value); Tauc gap 22% low and 29% (27 cases). Over amorphous materials of all sorts, they were 1% high and 2% for 50 bond lengths, and 1% high and 13% for 53 coordination numbers. Between like materials the Tauc gap did no better than predicting no change. There were too few cases to judge dielectric constant κ. No formation energy or thermal conductivity was compared.", "properties": {"density": {"bar": "met", "least_change_taken_as_resolved": "10%"}, "Young's modulus": {"bar": "missed, with an error in a change of 20%, against a bar of 13% and 44% for predicting no change", "least_change_taken_as_resolved": "22%"}, "refractive index": {"bar": "missed, with an error in a change of 11%, against a bar of 3.5% and 22% for predicting no change", "least_change_taken_as_resolved": "13%"}, "mean bond length": {"bar": "missed, with an error in a change of 2.7% among films, against a bar of 2% and 22% for predicting no change", "least_change_taken_as_resolved": "4%"}, "mean coordination number": {"bar": "missed, with an error in a change of 13% (15% among films), against a bar of 10% and 69% for predicting no change", "least_change_taken_as_resolved": "17%"}}, "failed": {"Tauc gap, between like materials": "an error in a change of 29%, against a bar of 9% and 24% for predicting no change"}}, "remarks": ["Tauc's line is fitted to the cells' mean r²SCAN spectrum of independent electrons, raised by that much, where α is 100,000 to 400,000 cm⁻¹."], "density_g_per_cm3": {"mean": 5.261, "standard_error": 0.017, "cells": 6}, "youngs_modulus_gpa": {"mean": 20.914, "standard_error": 0.488, "cells": 6}, "refractive_index": {"mean": 4.102, "standard_error": 0.056, "cells": 4}, "static_dielectric_constant": {"mean": 20.409, "standard_error": 0.904, "cells": 4}, "tauc_gap_ev": {"mean": 0.657, "standard_error": 0.017, "cells": 4}, "mean_coordination": {"mean": 2.723, "standard_error": 0.008, "cells": 6}, "mean_bond_length_angstrom": {"mean": 2.627, "standard_error": 0.004, "cells": 6}, "formation_energy_ev_per_atom": {"mean": 0.07, "standard_error": 0.004, "cells": 6}, "neighbours": {"As": {"As": {"number": 0.933, "median_distance_angstrom": 2.496}, "Ge": {"number": 0.775, "median_distance_angstrom": 2.491}, "Te": {"number": 1.325, "median_distance_angstrom": 2.643}}, "Ge": {"As": {"number": 0.646, "median_distance_angstrom": 2.491}, "Ge": {"number": 0.181, "median_distance_angstrom": 2.538}, "Te": {"number": 2.951, "median_distance_angstrom": 2.639}}, "Te": {"As": {"number": 0.473, "median_distance_angstrom": 2.643}, "Ge": {"number": 1.265, "median_distance_angstrom": 2.639}, "Te": {"number": 0.423, "median_distance_angstrom": 2.825}}}, "spectrum": {"note": "Near and below the gap it includes the defect states that so fast a quench leaves.", "photon_energy_ev": [0.2, 0.7, 1.2, 1.7, 2.2, 2.7, 3.2, 3.7], "epsilon_2": [0.0, 0.731, 5.52, 10.676, 12.794, 13.5, 13.291, 12.882]}, "notes_on_the_results": {"remarks": ["HSE06's highest filled and lowest empty levels at Γ, which may be a defect's, lie 0.84, 0.70, 0.92, 0.81 eV apart in the cells. It puts the six levels on each side of the gap 0.34 eV further apart, on average, than r²SCAN does.", "The cells' own indices are 4.107, 4.223, 3.953, 4.124, and those cells' mean density is 5.246 g/cm³.", "These cells' mean spectrum absorbs at the index's wavelength (α is about 10,000 cm⁻¹), so that figure is the real part."]}, "run_times": ["melt and quench on a learned NEP in LAMMPS, and an anneal on PET-MAD-S 1.6, 6 runs (100 atoms): 844 to 1,467 s each on 4 vCPUs (AMD EPYC, Intel Xeon).", "r²SCAN+rVV10 relaxation in VASP, 6 runs (100 atoms): 432 to 2,055 s each on 16 vCPUs (AMD EPYC, Intel Xeon).", "r²SCAN response to a field in VASP, 4 runs (100 atoms): 2,356 to 4,354 s each on 16 vCPUs (AMD EPYC, Intel Xeon).", "r²SCAN+rVV10 force constants in VASP, 4 runs (100 atoms): 499 to 573 s each on 16 vCPUs (AMD EPYC).", "r²SCAN+rVV10 elastic constants in VASP, 6 runs (100 atoms): 630 to 1,371 s each on 16 vCPUs (AMD EPYC).", "HSE06 levels in VASP, 4 runs (100 atoms): 194 to 281 s each on 16 vCPUs (AMD EPYC).", "r²SCAN optical spectrum in VASP, 4 runs (100 atoms): 412 to 1,567 s each on 16 vCPUs (AMD EPYC)."]}